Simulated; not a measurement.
{"property": "hyperfine couplings of a paramagnetic defect, as ESR and ENDOR would see them", "host": "wurtzite GaN", "formula": "GaN", "defect": "As on a site of N next to Mn on a site of Ga", "symbol": "As_N–Mn_Ga", "charge": 0, "spin_S": "2", "method": "Every coupling is calculated by DFT, and not measured, in the plane-wave PAW program VASP 6.6.1 (a patched build), with the tensors as in Szász, Hornos, Marsman and Gali (Phys. Rev. B 88, 075202). Each is under its method's name: the screened hybrid HSE06; DD-PBE0, an unscreened hybrid with a share of 1/ε∞ = 0.184 of exact exchange (with ε∞ from r²SCAN in our DFT code); the meta-GGA r²SCAN; or the GGA PBEsol. With less exact exchange a trapped carrier tends to spread further. The cell has 156 sites, on r²SCAN's lattice from our DFT code, with the Γ point alone, a cutoff of 405 eV and the PAW files As_GW, Ga_d_GW, Mn_pv and N. The starting structure and the spin came from an earlier search over sites, shapes and spins, in r²SCAN and HSE06 in our DFT code. HSE06 relaxed it at that spin, aiming at forces under 0.05 eV/Å. Each method was then made self-consistent at that one structure and spin, from HSE06's orbitals. To show the one k-point's error, which is probably smaller in the hybrids, PBEsol was also run on a 2×2×2 Monkhorst–Pack mesh. The contact term includes VASP's perturbative term for the core's polarisation at Mn and N, which VASP finds with a GGA's potential in every method. It leaves out the frozen core's polarisation at As and Ga. No zero-field splitting is given, since this method can't give one for spins on heavier atoms or on separate anions. The calculation is scalar-relativistic, with no spin–orbit coupling, and so has no g shift and no orbital term. It has no vibrations either. Nuclear spins, moments and abundances are from EasySpin's table, after Stone (IAEA INDC(NDS)-0658 and 0650).", "lab_check": "For transition-metal guests' own nuclei, the method missed its check against 28 measured couplings: HSE06's median error in a coupling's size was 39%, with 8 within 30%. DD-PBE0's was 39%, r²SCAN's 51% and PBEsol's 48%. Even the 16 d³ and d⁵ ions of V to Fe, which have little orbital moment, were all too small in size in HSE06, by 30 to 57%. The 5 d⁷ and d⁸ ions of Co, Ni and Cu, whose orbital term is left out, were all too large, by 15 to 216%. For nuclei other than transition-metal guests' own, the method passed its check against 73 measured couplings of 45 centres: HSE06's median error in a coupling's size was 7%, with 65 within 30%. DD-PBE0's was 7%, r²SCAN's 10% and PBEsol's 19%. HSE06's median error in 16 measured quadrupole couplings' sizes was 8%, and 58 of 71 centres had the point group of their source's model. Signs weren't checked, and many of the measured values were read from abstracts or from others' tables. Another 8 measured centres have no finished calculation.", "known_error": "In tests in HSE06 on a few centres, the largest coupling of the atom with the most spin changed by up to 7% in a cell twice as large (5 centres, in SiC, AlN, Si₃N₄ and HfO₂), by up to 3% with a higher cutoff and finer grids (9 centres), and by under 1% when relaxed further (10). In the first two of those tests, weaker couplings changed by up to 11% and 6%. All of those were at the Γ point. For five more centres in smaller cells of InGaZnO₄, In₂O₃ and ZnO, three of them at a mean-value point, the higher cutoff and finer grids changed none by over 4%. In narrower gaps the spin reaches further, and the errors are larger: for Se⁺ in Si, in PBEsol, 512 sites on a mesh changed the nearest Si's coupling by about 20%, and a weaker one by over a factor of two. Each PAW file was tested on a few small radicals or free ions, against all-electron X2C in PySCF in the same functional, with the coupling's operator by our own code. Each isotope below has VASP's error in a for the worst test with s-like spin, and for the worst with pure p or d spin, whose a comes from polarisation alone, where there was such a test. Those errors are percentages of the all-electron HSE06 value, and a positive one lies on the side away from zero. With p or d spin, much of r²SCAN's and PBEsol's difference from HSE06 in a is this error in the core's treatment, so b and the atoms' spins compare the functionals more fairly. The field gradients weren't tested in that way. Quadrupole couplings of B, Zn, Ga, Ge and In may be somewhat off. Searching 61 defects again, with three times the random moves, found a lower state at 7 of their 183 stable charges (4%).", "definitions": "Couplings are for H = S·A·I, with the state's whole spin S, and include the sign of the isotope's magnetic moment. The isotropic part a is the contact term. The axial part b is half of the dipolar principal value of largest size, so an axial tensor has a + 2b along its axis and a − b across it. At g = 2, 28.0 MHz splits a line by 1 mT. Vzz is the electric field gradient's principal value of largest size, and η is |Vxx − Vyy|/|Vzz|. In the methods other than HSE06, b and Vzz are from the principal values whose axes lie nearest to HSE06's. An atom's spin is the net spin, in electrons, of all the space that is nearer to it than to any other atom, so a vacancy's is shared among its neighbours. The parts by angular momentum are those within its PAW sphere, which misses much of a diffuse orbital and can take in some of a neighbour's. Places are in Å from the defect's middle. They and the axes are in the Cartesian frame of the primitive cell below. A small v is a vacancy.", "notes": ["Spin lies in the d shell of Mn. Except in high-spin d⁵ and octahedral d³, the missing orbital term can change its couplings by up to a factor of three, or even their sign."], "structure_in_HSE06": {"in_words": "One As lies on a 4-fold site of N, with 3 Ga at 2.30 Å and 1 Mn at 2.31 Å. One Mn lies 0.60 Å from a 4-fold site of Ga, with 4 N at 1.99 to 2.54 Å and 1 As at 2.31 Å. Those two atoms are 2.31 Å apart.", "atoms_as_element_x_y_z_spin": ["As 0.00 0.00 1.15 -0.20", "Mn 0.00 0.00 -1.15 3.97", "N -1.73 0.99 -1.26 0.04", "N 1.73 0.99 -1.26 0.04", "N 0.00 -1.99 -1.26 0.04", "Ga 1.82 1.04 2.09 0.00", "Ga 0.00 -2.10 2.08 0.00", "Ga -1.82 1.04 2.09 0.00", "N 0.00 0.00 -3.69 0.02"]}, "spin_on_all_atoms_by_element": {"HSE06": {"As": -0.2, "Ga": 0.07, "Mn": 3.96, "N": 0.16}, "DD-PBE0": {"As": -0.17, "Ga": 0.09, "Mn": 3.88, "N": 0.21}, "r²SCAN": {"As": -0.15, "Ga": 0.1, "Mn": 3.79, "N": 0.26}, "PBEsol": {"As": -0.09, "Ga": 0.14, "Mn": 3.58, "N": 0.37}, "PBEsol on the mesh": {"As": -0.09, "Ga": 0.15, "Mn": 3.57, "N": 0.37}}, "isotopes": {"⁵⁵Mn": {"I": "5/2", "γ/2π_MHz/T": 10.529, "Q_barn": 0.33, "natural_abundance_percent": 100.0, "tests_on_radicals": {"with pure d spin": {"all_electron_a_in_HSE06_MHz": -291, "VASP's_error_percent": {"HSE06": -9, "r²SCAN": 13, "PBEsol": 0}}}}, "⁷⁵As": {"I": "3/2", "γ/2π_MHz/T": 7.315, "Q_barn": 0.314, "natural_abundance_percent": 100.0, "tests_on_radicals": {"with s-like spin": {"all_electron_a_in_HSE06_MHz": 1127, "VASP's_error_percent": {"HSE06": 2, "r²SCAN": -3, "PBEsol": 3}}, "with pure p spin": {"all_electron_a_in_HSE06_MHz": -25.0, "VASP's_error_percent": {"HSE06": 43, "r²SCAN": 218, "PBEsol": -30}}, "VASP's_error_in_b_in_HSE06_percent": 1}}, "⁶⁹Ga": {"I": "3/2", "γ/2π_MHz/T": 10.248, "Q_barn": 0.171, "natural_abundance_percent": 60.108, "tests_on_radicals": {"with s-like spin": {"all_electron_a_in_HSE06_MHz": 1783, "VASP's_error_percent": {"HSE06": -1, "r²SCAN": -3, "PBEsol": 0}}, "with pure p spin": {"all_electron_a_in_HSE06_MHz": -310, "VASP's_error_percent": {"HSE06": 22, "r²SCAN": 31, "PBEsol": 5}}, "VASP's_error_in_b_in_HSE06_percent": -2}}, "¹⁴N": {"I": "1", "γ/2π_MHz/T": 3.078, "Q_barn": 0.02044, "natural_abundance_percent": 99.632, "tests_on_radicals": {"with s-like spin": {"all_electron_a_in_HSE06_MHz": 127, "VASP's_error_percent": {"HSE06": 2, "r²SCAN": 13, "PBEsol": 5}}, "with pure p spin": {"all_electron_a_in_HSE06_MHz": 26.2, "VASP's_error_percent": {"HSE06": 6, "r²SCAN": 67, "PBEsol": 22}}, "VASP's_error_in_b_in_HSE06_percent": 3}}}, "about_the_shells": "No symmetry was imposed on the runs. The approximate point group has those of the crystal's operations that keep the nearby atoms within 0.07 Å (0.2 Å in a flexible network, if its bonds match), and the main spins and their couplings within 15%, in HSE06 or on a mesh if one was run. Spins and tensors are averaged over it, since the supercell and its k-point often have less symmetry than the defect. Where they split like nuclei by more than that, the group found is too low. A shell is the nuclei of one element that lie about as far from the defect's middle and whose principal values match within about 5% of the largest, by symmetry or by chance. Its values are their mean, and its place, neighbours and axis are those of one of them. Only the defect's own atoms, those with the most spin and the most strongly coupled are given, and none that lies nearly as close to the defect's image in the next cell. The values are for one frozen structure, whose spin can be gathered on fewer atoms than ESR finds. A real centre that hops or tunnels between like distortions shows their average, and one on another of the host's sites may differ.", "approximate_point_group": "C3v", "shells": [{"nucleus": "⁵⁵Mn", "count": 1, "role": "the defect's own and the one with the most spin in HSE06", "place_Å": "0.00 0.00 -1.15", "neighbours": "3 N at 1.99 to 2.00 Å and 1 As at 2.31 Å", "spin_on_each_atom": {"HSE06": 3.965, "DD-PBE0": 3.877, "r²SCAN": 3.791, "PBEsol": 3.576, "PBEsol on the mesh": 3.573}, "spin_in_its_sphere_in_HSE06": {"s": 0.029, "p": 0.056, "d": 3.78}, "isotropic_a_MHz": {"HSE06": -86.8, "DD-PBE0": -85.6, "r²SCAN": -55.2, "PBEsol": -78.0, "PBEsol on the mesh": -77.7}, "core's_part_of_a_in_HSE06_MHz": -243, "axial_b_MHz": {"HSE06": -25.2, "DD-PBE0": -25.6, "r²SCAN": -25.1, "PBEsol": -25.2, "PBEsol on the mesh": -25.1}, "principal_values_in_HSE06_MHz": [-137, -61.7, -61.7], "axis_of_b_in_HSE06": "0.00 0.00 1.00", "quadrupole_coupling_eQVzz/h_MHz": {"HSE06": 125, "DD-PBE0": 124, "r²SCAN": 124, "PBEsol": 117, "PBEsol on the mesh": 116}, "η_in_HSE06": 0.0}, {"nucleus": "⁷⁵As", "count": 1, "role": "the defect's own", "place_Å": "0.00 0.00 1.15", "from_the_nearest_atom_with_the_most_spin_Å": 2.31, "neighbours": "3 Ga at 2.30 Å and 1 Mn at 2.31 Å", "spin_on_each_atom": {"HSE06": -0.198, "DD-PBE0": -0.17, "r²SCAN": -0.151, "PBEsol": -0.092, "PBEsol on the mesh": -0.093}, "spin_in_its_sphere_in_HSE06": {"s": -0.013, "p": -0.131, "d": 0.008}, "isotropic_a_MHz": {"HSE06": -58.3, "DD-PBE0": -49.7, "r²SCAN": -42.7, "PBEsol": -35.6, "PBEsol on the mesh": -35.1}, "axial_b_MHz": {"HSE06": -21.0, "DD-PBE0": -18.4, "r²SCAN": -16.5, "PBEsol": -12.4, "PBEsol on the mesh": -12.3}, "principal_values_in_HSE06_MHz": [-100, -37.3, -37.3], "axis_of_b_in_HSE06": "0.00 0.00 1.00", "quadrupole_coupling_eQVzz/h_MHz": {"HSE06": 111, "DD-PBE0": 105, "r²SCAN": 96.5, "PBEsol": 86.5, "PBEsol on the mesh": 86.0}, "η_in_HSE06": 0.0}, {"nucleus": "⁶⁹Ga", "count": 6, "place_Å": "-1.61 2.77 -0.56", "from_the_nearest_atom_with_the_most_spin_Å": 3.26, "neighbours": "4 N at 1.92 to 1.96 Å", "spin_on_each_atom": {"HSE06": 0.009, "DD-PBE0": 0.01, "r²SCAN": 0.011, "PBEsol": 0.013, "PBEsol on the mesh": 0.013}, "spin_in_its_sphere_in_HSE06": {"s": 0.004, "p": 0.005, "d": 0.003}, "isotropic_a_MHz": {"HSE06": 16.7, "DD-PBE0": 17.9, "r²SCAN": 20.5, "PBEsol": 23.1, "PBEsol on the mesh": 24.4}, "axial_b_MHz": {"HSE06": 1.04, "DD-PBE0": 1.06, "r²SCAN": 1.08, "PBEsol": 1.15, "PBEsol on the mesh": 1.13}, "principal_values_in_HSE06_MHz": [18.8, 16.0, 15.3], "axis_of_b_in_HSE06": "-0.10 0.93 0.34", "quadrupole_coupling_eQVzz/h_MHz": {"HSE06": -8.62, "DD-PBE0": -8.48, "r²SCAN": -8.25, "PBEsol": -8.0, "PBEsol on the mesh": -7.98}, "η_in_HSE06": 0.69}, {"nucleus": "⁶⁹Ga", "count": 3, "place_Å": "1.82 1.04 2.09", "from_the_nearest_atom_with_the_most_spin_Å": 3.86, "neighbours": "3 N at 1.93 to 1.94 Å and 1 As at 2.30 Å", "spin_on_each_atom": {"HSE06": 0.001, "DD-PBE0": 0.003, "r²SCAN": 0.006, "PBEsol": 0.009, "PBEsol on the mesh": 0.008}, "spin_in_its_sphere_in_HSE06": {"s": 0.002, "p": 0.004, "d": -0.001}, "isotropic_a_MHz": {"HSE06": 9.57, "DD-PBE0": 9.88, "r²SCAN": 11.9, "PBEsol": 11.9, "PBEsol on the mesh": 12.2}, "axial_b_MHz": {"HSE06": 0.8, "DD-PBE0": 0.86, "r²SCAN": 1.03, "PBEsol": 1.18, "PBEsol on the mesh": 1.15}, "principal_values_in_HSE06_MHz": [11.2, 8.91, 8.63], "axis_of_b_in_HSE06": "0.60 0.35 0.72", "quadrupole_coupling_eQVzz/h_MHz": {"HSE06": 8.78, "DD-PBE0": 8.46, "r²SCAN": 7.62, "PBEsol": 8.17, "PBEsol on the mesh": 8.24}, "η_in_HSE06": 0.84}, {"nucleus": "⁶⁹Ga", "count": 1, "place_Å": "0.00 0.00 -5.70", "from_the_nearest_atom_with_the_most_spin_Å": 4.55, "neighbours": "4 N at 1.94 to 2.01 Å", "spin_on_each_atom": {"HSE06": 0.002, "DD-PBE0": 0.002, "r²SCAN": 0.002, "PBEsol": 0.001, "PBEsol on the mesh": 0.002}, "spin_in_its_sphere_in_HSE06": {"s": 0.001, "p": 0.001}, "isotropic_a_MHz": {"HSE06": 5.87, "DD-PBE0": 5.33, "r²SCAN": 5.37, "PBEsol": 3.67, "PBEsol on the mesh": 4.05}, "axial_b_MHz": {"HSE06": 0.37, "DD-PBE0": 0.33, "r²SCAN": 0.33, "PBEsol": 0.22, "PBEsol on the mesh": 0.21}, "principal_values_in_HSE06_MHz": [6.61, 5.5, 5.5], "axis_of_b_in_HSE06": "0.00 0.00 1.00", "quadrupole_coupling_eQVzz/h_MHz": {"HSE06": 14.1, "DD-PBE0": 14.1, "r²SCAN": 14.0, "PBEsol": 13.8, "PBEsol on the mesh": 14.0}, "η_in_HSE06": 0.0}, {"nucleus": "⁶⁹Ga", "count": 3, "place_Å": "-1.67 0.96 -3.19", "from_the_nearest_atom_with_the_most_spin_Å": 2.8, "neighbours": "4 N at 1.92 to 1.99 Å", "spin_on_each_atom": {"HSE06": 0.003, "DD-PBE0": 0.004, "r²SCAN": 0.003, "PBEsol": 0.007, "PBEsol on the mesh": 0.007}, "spin_in_its_sphere_in_HSE06": {"s": 0.001, "p": -0.002, "d": 0.003}, "isotropic_a_MHz": {"HSE06": 4.6, "DD-PBE0": 5.32, "r²SCAN": 5.83, "PBEsol": 8.04, "PBEsol on the mesh": 7.72}, "axial_b_MHz": {"HSE06": 0.65, "DD-PBE0": 0.64, "r²SCAN": 0.59, "PBEsol": 0.66, "PBEsol on the mesh": 0.67}, "principal_values_in_HSE06_MHz": [5.9, 4.2, 3.68], "axis_of_b_in_HSE06": "0.56 -0.32 0.77", "quadrupole_coupling_eQVzz/h_MHz": {"HSE06": 10.9, "DD-PBE0": 10.8, "r²SCAN": 10.4, "PBEsol": 10.0, "PBEsol on the mesh": 9.96}, "η_in_HSE06": 0.73}, {"nucleus": "¹⁴N", "count": 1, "place_Å": "0.00 0.00 -3.69", "from_the_nearest_atom_with_the_most_spin_Å": 2.54, "neighbours": "4 Ga at 1.99 to 2.01 Å", "spin_on_each_atom": {"HSE06": 0.018, "DD-PBE0": 0.018, "r²SCAN": 0.019, "PBEsol": 0.02, "PBEsol on the mesh": 0.019}, "spin_in_its_sphere_in_HSE06": {"s": 0.002, "p": 0.009}, "isotropic_a_MHz": {"HSE06": 1.64, "DD-PBE0": 1.48, "r²SCAN": 1.67, "PBEsol": 1.03, "PBEsol on the mesh": 1.08}, "core's_part_of_a_in_HSE06_MHz": -0.15, "axial_b_MHz": {"HSE06": 0.21, "DD-PBE0": 0.19, "r²SCAN": 0.2, "PBEsol": 0.14, "PBEsol on the mesh": 0.13}, "principal_values_in_HSE06_MHz": [2.05, 1.43, 1.43], "axis_of_b_in_HSE06": "0.00 0.00 1.00", "quadrupole_coupling_eQVzz/h_MHz": {"HSE06": 0.53, "DD-PBE0": 0.54, "r²SCAN": 0.54, "PBEsol": 0.54, "PBEsol on the mesh": 0.55}, "η_in_HSE06": 0.0}, {"nucleus": "¹⁴N", "count": 3, "place_Å": "-1.73 0.99 -1.26", "from_the_nearest_atom_with_the_most_spin_Å": 1.99, "neighbours": "3 Ga at 1.92 to 1.93 Å and 1 Mn at 1.99 Å", "spin_on_each_atom": {"HSE06": 0.041, "DD-PBE0": 0.052, "r²SCAN": 0.064, "PBEsol": 0.087, "PBEsol on the mesh": 0.086}, "spin_in_its_sphere_in_HSE06": {"p": 0.005}, "isotropic_a_MHz": {"HSE06": 0.2, "DD-PBE0": 0.41, "r²SCAN": 1.66, "PBEsol": 0.62, "PBEsol on the mesh": 0.68}, "core's_part_of_a_in_HSE06_MHz": -0.17, "axial_b_MHz": {"HSE06": -0.37, "DD-PBE0": -0.32, "r²SCAN": -0.31, "PBEsol": -0.23, "PBEsol on the mesh": -0.21}, "principal_values_in_HSE06_MHz": [0.79, -0.54, 0.37], "axis_of_b_in_HSE06": "0.45 -0.26 0.86", "quadrupole_coupling_eQVzz/h_MHz": {"HSE06": -1.2, "DD-PBE0": -1.18, "r²SCAN": -1.15, "PBEsol": -1.07, "PBEsol on the mesh": -1.06}, "η_in_HSE06": 0.29}], "agreement_between_methods": {"about": "Each is against HSE06. The overlap is 1 − Σ|s − s′|/Σ(|s| + |s′|) over all atoms, and is 1 where their spins are the same. The counts and the mean are over the shells above that have a principal value of 5 MHz or more in HSE06, and the mean is of the changes' sizes, in the principal value whose axis lies nearest to that of HSE06's largest.", "DD-PBE0": {"overlap_of_the_atoms'_spins": 0.98, "shells_with_the_same_sign_of_a": "6 of 6", "same_strongest_shell": true, "mean_change_in_the_largest_principal_value_percent": 8}, "r²SCAN": {"overlap_of_the_atoms'_spins": 0.96, "shells_with_the_same_sign_of_a": "6 of 6", "same_strongest_shell": true, "mean_change_in_the_largest_principal_value_percent": 20}, "PBEsol": {"overlap_of_the_atoms'_spins": 0.91, "shells_with_the_same_sign_of_a": "6 of 6", "same_strongest_shell": true, "mean_change_in_the_largest_principal_value_percent": 34}}, "host_crystal": {"space_group": "P6_3mc", "primitive_cell_Å": ["3.1839 0.0000 0.0000", "-1.5920 2.7574 0.0000", "0.0000 0.0000 5.1846"], "supercell_matrix": [[3, -1, 1], [-2, -3, 2], [1, -2, -2]], "nearest_image_Å": 12.6}, "run_times": ["a rough start in PBEsol or PBEsol+U, an HSE06 relaxation, and the couplings in HSE06 and then in the three other methods, and in PBEsol on a mesh, in VASP (156 atoms): 7,402 s on 32 vCPUs (Intel Xeon)."]}